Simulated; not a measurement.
{"material": "amorphous La₅₉Hf₃₁Zr₅Te₅ oxide", "nominal_atomic_percent": {"Hf": 11.46, "La": 21.81, "O": 63.03, "Te": 1.85, "Zr": 1.85}, "how_its_cells_were_made": "The learned potential PET-MAD-S 1.6 cooled 6 melts of about 100 atoms (starting temperature 4400 to 4500 K) at 97 to 290 K/ps, with its pressure corrected to DFT's, to 45% of their starting temperature, and then to 300 K in a few ps. VASP, in r²SCAN+rVV10 without spin, then relaxed each glass's atoms and volume at 0 K. Springs kept the hot anions from pairing. So fast a quench leaves more disorder than a real glass has, and the composition may really crystallise or unmix.", "cells": 6, "density": {"method": "The volume that VASP's r²SCAN+rVV10 gave after the learned potential's quench.", "known_error": "It was 4% from the measured density (root mean square) in 45 oxide glasses and dense films.", "g_per_cm3": 7.03}, "thermal_conductivity": {"method": "Calculated by the harmonic theory of Allen and Feldman, in r²SCAN+rVV10 without spin, by our plane-wave PAW DFT code. That relaxed each cell's atoms again at its volume, to 0.003 eV/Å, and found its force constants by perturbation theory, at 500 eV and Γ. They were interpolated to 4×4×4 wavevectors, with the long-ranged forces of the Born charges. A mode's diffusivity sums its couplings to the others by the heat flux, and we gave that sum's delta function a Gaussian's standard deviation of 0.87 to 0.91 meV, which is four spacings of the lower half of the modes. The modes have Bose–Einstein statistics, and the structure is frozen at every temperature. Anharmonicity, the long free paths of sound waves, any electrons' heat and a film's interfaces are left out.", "known_error": "It usually reads low, and it failed its check on films. For about 55 bulk oxide glasses at room temperature, it gave a median 0.8 of the measured value, and 0.65 to 1.1 for eight in ten. About a quarter of those were measured as diffusivities, which we multiplied by our own heat capacities. For 19 oxide and nitride films the median was 0.8 too, but that range was 0.5 to 1.6, and it predicted the changes between one laboratory's films no better than assuming none. In–Zn and In–Ga–Zn oxides read 0.45 to 0.75, and no oxide of Hf or Zr could be checked. Other temperatures are nearly unchecked, and the cold values can be much lower still, as Si₃N₄'s was at 100 K.", "numerical_tests": "In tests on three to fourteen oxide cells each, other k-points, a higher cutoff or HSE06 moved the value at 300 K by under 2%. Twice the atoms moved Al₂O₃'s by 2%, and SiO₂'s by −1 ± 8%. VASP's force constants, with our own sum, agreed within 3% in two cells.", "cautions": ["Some of these results are doubtful; see the notes after them."], "at_300_k_w_per_m_k": 0.725, "its_standard_error_over_the_cells": 0.01, "by_cell_at_300_k_w_per_m_k": {"1": 0.733, "2": 0.752, "3": 0.712, "4": 0.758, "5": 0.683, "6": 0.71}, "thermal_diffusivity_at_300_k_mm2_per_s": 0.328, "by_temperature_w_per_m_k": {"100 K": 0.407, "150 K": 0.537, "200 K": 0.625, "250 K": 0.685, "300 K": 0.725, "400 K": 0.772, "500 K": 0.797, "600 K": 0.812}, "notes_on_the_results": {"cautions": ["In cells 3 and 6, some interpolated modes away from Γ are imaginary, and are left out."]}}, "minimum_thermal_conductivity": {"method": "Cahill and Pohl's formula, for comparison, with the speeds of sound from Voigt's averages of VASP's r²SCAN+rVV10 elastic constants. For those a learned potential proposed how the ions follow a strain.", "known_error": "For about 75 oxides and nitrides, the value at 300 K was a median 1.0 times the measured one, and 0.7 to 1.6 for eight in ten. Such cells' Young's moduli average about a fifth under the measured ones, so the speeds are probably a tenth low.", "longitudinal_and_transverse_speeds_km_per_s": [4.39, 2.21], "at_300_k_w_per_m_k": 0.74, "at_high_temperature_w_per_m_k": 0.79}, "thermodynamics": {"method": "Our harmonic sums over the same r²SCAN+rVV10 modes of our DFT code, at constant volume.", "known_error": "They weren't checked against measurements. They leave out anharmonicity, expansion, the glass transition and the configurational entropy.", "heat_capacity_j_per_g_k": {"100 K": 0.152, "150 K": 0.216, "200 K": 0.261, "250 K": 0.292, "300 K": 0.314, "400 K": 0.34, "500 K": 0.354, "600 K": 0.363}, "vibrational_entropy_at_300_k_j_per_k_and_mole_of_atoms": 24.2, "zero_point_energy_mev_per_atom": 56.0}, "vibrations": {"method": "Our sums over the same harmonic r²SCAN+rVV10 modes and Allen–Feldman diffusivities of our DFT code, with the cells pooled. A participation ratio is 1 where all atoms share a mode's energy equally.", "known_error": "They weren't checked against measurements. In four cells of various glasses, VASP's wavenumbers agreed within about 5 cm⁻¹ (root mean square). So small a cell describes the lowest band poorly, and overstates a localised mode's participation ratio.", "columns": ["per cent of the modes", "their mean diffusivity in mm²/s", "per cent of the conductivity at 300 K", "their mean participation ratio at Γ", "per cent of the infrared intensity at Γ, by the Born charges of every cell"], "by_wavenumber_per_cm": {"0 to 50": [3.0, 0.72, 8.1, 0.22, 0.3], "50 to 100": [11.2, 0.458, 19.0, 0.27, 1.7], "100 to 150": [12.5, 0.375, 16.9, 0.31, 3.9], "150 to 200": [10.5, 0.29, 10.7, 0.36, 6.8], "200 to 250": [9.0, 0.229, 7.0, 0.37, 11.3], "250 to 300": [8.6, 0.268, 7.5, 0.33, 21.9], "300 to 350": [8.3, 0.301, 7.7, 0.33, 18.4], "350 to 400": [7.4, 0.313, 6.7, 0.33, 11.4], "400 to 450": [6.2, 0.288, 4.8, 0.29, 6.2], "450 to 500": [5.8, 0.285, 4.1, 0.27, 5.8], "500 to 550": [5.7, 0.281, 3.6, 0.27, 5.0], "550 to 600": [4.1, 0.257, 2.2, 0.24, 3.0], "600 to 650": [2.4, 0.256, 1.2, 0.2, 1.8], "650 to 700": [2.7, 0.107, 0.5, 0.14, 1.1], "700 to 750": [1.8, 0.058, 0.2, 0.07, 0.9], "750 to 800": [0.6, 0.033, 0.0, 0.04, 0.5], "800 to 850": [0.1, 0.01, 0.0, 0.02, 0.1]}}, "dielectric_response": {"method": "Perturbation theory in r²SCAN+rVV10 by our DFT code, on a shifted 2×2×2 mesh, with the ions' part from the harmonic modes at Γ. One soft mode can dominate that part in a cell, so these are medians over every cell.", "known_error": "These weren't themselves checked against measurements. In 356 oxide cells both constants were a median 2% above those of a method in VASP, whose static constant erred by about 25% against measured oxides. That one was 1.6 to 1.8 times too high for five of nine films with much La or Zr, and only 0.4 to 0.6 of the four highest measured constants, those of Nb₂O₅, SrTa₂O₆, LaLuO₃ and a bismuth borate.", "electronic_dielectric_constant": 4.27, "static_dielectric_constant": 23.6, "mean_born_charges_e": {"Hf": 4.73, "La": 4.16, "O": -2.56, "Te": 3.73, "Zr": 5.05}}, "notes_on_the_results": {"remarks": ["1 of the 6 melts showed Bragg peaks at first, and ended amorphous only when cooled again, faster."]}, "run_times": ["r²SCAN+rVV10 relaxation, perturbation theory with a field and Allen–Feldman sums in our DFT code, 6 runs (100 to 103 atoms): 760 to 1,543 s each on 16 vCPUs (AMD EPYC)."]}